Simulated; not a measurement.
{"formula": "TiFeAs", "space_group": "P-62m", "property": "magnetocrystalline anisotropy and orbital moments", "method": {"name": "r²SCAN with spin–orbit coupling, in the projected form, by second variation, summed by tetrahedra, without the spins' canting", "program": "dft", "known_error": "On 20 ferromagnetic metals in our tests, given their measured structures and orders, it had the measured easy direction for 16 and the anisotropy constant within a factor of two for 10, but another order can reverse its sign. r²SCAN has no unique form for spins that can tilt. On 60 random magnets with small cells, in the DFT code but with smearing, older PAW data and coarser k-meshes, the spin–orbit part in its multicollinear form, which we trust less, differed from the projected form's by a median of 21%, and had the other sign for 6."}, "notes": ["The anisotropy is for 0 K, and includes the dipolar energy. We haven't tested the orbital moments against measurements.", "The remaining notes are on the crystal's structure and ground state.", "r²SCAN puts the magnetic metals Cr, Fe and Co too low in energy beside many of their compounds, so one that has been made can seem unstable, most of all where that element is among its competing phases.", "r²SCAN can give a metal moments that are too large, or that the real one lacks, and can choose the wrong order."], "caution": "The crystal's structure or ground state is in some doubt; see the notes after the results.", "structure": {"cell": {"a": 6.434, "c": 3.493}, "sites": [["Ti", "3f", 0.4066, 0, 0], ["Fe", "3g", 0.7438, 0, 0.5], ["As", "1a", 0, 0, 0], ["As", "2d", "1/3", "2/3", 0.5]], "relaxed_in": "r²SCAN", "starting_structure": "a calculated one from the Materials Project"}, "values": {"anisotropy_constant_MJ_per_m3": -0.23, "anisotropy_energy_meV_per_magnetic_atom": -0.061, "easy_plane_at_right_angles_to": "c", "direction_is_clear_of_the_k_point_error": true, "orbital_moments_μB": {"spins along c": {"Ti": 0.0, "Fe": 0.048}, "spins along a": {"Ti": 0.002, "Fe": 0.05}}}, "ground_state": {"method": "r²SCAN", "program": "dft", "energy_above_hull_meV_per_atom": 28, "magnetic_order": "antiferromagnetic"}, "notes_on_the_results": {"notes": ["In the calculated order, spins are parallel out to 3.49 Å, and opposed in 2/3 of the Fe–Fe pairs at 4.21 Å and in none at 4.51 Å. The real crystal's pattern can be another.", "Spin–orbit coupling is added to the collinear state by second variation. In r²SCAN the spin moments within atomic spheres are Ti ±0.16 and ±0.02; Fe ±2.19 and ±2.12 μB.", "The spins lie in the plane at right angles to c. Along c they cost 0.061 meV per magnetic atom more, so K = −0.234 MJ/m³, to within about 0.019 from the k-points and how they are summed. The order has less symmetry than the crystal, and this is for the domain whose spins are reversed by the shortest step along [110] and kept by that along a.", "In meV per magnetic atom, the energy along a less that along c is made of −0.053 from spin–orbit coupling in second variation with smearing, −0.010 from removing the smearing and +0.002 from the dipolar fields between the atoms (without a sample's shape). Half the change in each element's spin–orbit energy is Ti +0.007, Fe −0.060, As +0.001. That splits what two elements cause together equally between them, and would add up to the first part if second order were exact.", "Orbital moments are means over a site's atoms, projected on orthogonalised (Löwdin) atomic orbitals, in second variation, and positive where parallel to the atom's spin.", "The dipolar part is summed over the spin density of the run without spin–orbit coupling. It leaves out each atom's field on itself, taking an atom to be all the points that lie nearest to it. With touching spheres as the atoms, it would be +0.003 meV per magnetic atom, in place of +0.002.", "In its projected form, r²SCAN sees the spin density only along the direction that is being tested, so a tilt of the spins away from that direction has no exchange field. Symmetry lets the spins cant when they lie along some of these directions. The projected form leaves out the energy of that canting, which can exceed the whole anisotropy, and reverse its sign.", "The finest k-mesh has 1,296 points. The directions' energies are summed on it by tetrahedra, which have no smearing but converge more slowly with the k-mesh. The density, the spin and orbital moments and the elements' shares have a Gaussian smearing of 0.1 eV. The PAW data and the cutoff, of 561 eV, are the defaults of the DFT code.", "The remaining notes are on the crystal's structure and ground state.", "A non-collinear magnetic order, of which none was calculated, is likely to be lower.", "In its magnetic order, a distortion shifts atoms by up to 0.02 Å, which is averaged out in the structure that is given."]}, "run_times": {"this_property": ["r²SCAN single point (18 atoms, 162 k-points, spin-polarised): 27 s on 8 vCPUs (Intel Xeon).", "NumPy and SciPy, dipolar sum over the spin density: 4 s on 8 vCPUs (Intel Xeon).", "r²SCAN single point with force-theorem magnetic anisotropy, continued from the converged state (18 atoms, 162 k-points, 1,296-point k-mesh for the non-self-consistent bands, spin-polarised): 8.4 min on 8 vCPUs (Intel Xeon).", "Together these used 71 vCPU-minutes."]}}